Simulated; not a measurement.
{"formula": "Cs3Au2O4", "space_group": "C2", "property": "relaxed structure and formation energy", "method": {"name": "r²SCAN", "program": "our DFT code", "known_error": "On oxides and halides in our tests, it missed measured formation enthalpies by 0.07 eV per atom and volumes by 1% on average. Its competing phases and elements may have used any of our builds. Put on one zero, their energies agreed within 0.13 meV per atom in nine of ten, but about one magnetic run in fifty ended in another state."}, "notes": ["A learned potential took the relaxation's first steps, and DFT finished it. No distortion of lower symmetry was looked for, except any that an order of spins or orbitals brings, so the crystal may be unstable against one.", "The values with spin–orbit coupling rest on a further run, with no atom moved. All the others leave it out. In our tests on six compounds, our DFT code and VASP differed by 0.01 eV per atom on average in the coupling's effect on the formation energy.", "The hull is built from a list of measured and predicted phases of these elements, in the same method. Most of those were relaxed by a learned potential and then loosely by DFT, which in a few left the potential's cell as it was.", "In our tests the cohesive energies of 22 transition metals missed by 0.4 eV per atom on average, and a compound carries its elements' errors in proportion.", "A label such as Cs1 counts that element's sites, in the structure's order.", "The formation energy is relative to bcc Cs, fcc Au and O₂ molecules.", "Our list of phases has no other structure of this formula, so none was compared.", "In our tests on compounds of Rh, Ir, Pd, Pt or Au with oxygen or a halogen, the gap in r²SCAN was typically 30 to 50% narrower than HSE06's, which may itself be too wide."], "structure": {"cell": {"a": 6.698, "b": 10.364, "c": 12.478, "beta": 95.93}, "sites": [["Cs", "2a", 0, 0, 0], ["Cs", "2b", 0, 0.3936, 0.5], ["Cs", "4c", 0.0531, 0.0336, 0.6697], ["Cs", "4c", 0.0666, 0.3434, 0.8223], ["Au", "2a", 0, 0.6296, 0], ["Au", "2b", 0, 0.75, 0.5], ["Au", "4c", 0.0618, 0.6826, 0.737], ["O", "4c", 0.121, 0.6254, 0.1547], ["O", "4c", 0.1667, 0.7537, 0.3735], ["O", "4c", 0.2048, 0.1133, 0.1754], ["O", "4c", 0.2278, 0.7461, 0.6191]], "relaxed_in": "r²SCAN", "before_relaxation": {"source": "a guess, made by putting other elements into another crystal's structure, and relaxing or resizing it with learned potentials", "space_group": "C2", "cell": {"a": 6.712, "b": 10.244, "c": 12.515, "beta": 95.91}, "sites": [["Cs", "2a", 0, 0, 0], ["Cs", "2b", 0, 0.404, 0.5], ["Cs", "4c", 0.0505, 0.0376, 0.6703], ["Cs", "4c", 0.0628, 0.3505, 0.8212], ["Au", "2a", 0, 0.6351, 0], ["Au", "2b", 0, 0.7549, 0.5], ["Au", "4c", 0.0607, 0.6884, 0.7374], ["O", "4c", 0.1223, 0.6303, 0.1551], ["O", "4c", 0.1694, 0.7575, 0.3758], ["O", "4c", 0.2039, 0.1195, 0.1741], ["O", "4c", 0.2269, 0.7496, 0.6185]]}}, "values": {"formation_energy_eV_per_atom": -0.986, "energy_above_hull_meV_per_atom": 0, "cohesive_energy_eV_per_atom": 3.24, "band_gap_eV": 1.66, "gap_is_direct": false, "least_direct_gap_eV": 1.77, "density_g_per_cm3": 6.6, "volume_Å3_per_atom": 23.93, "magnetic_order": "none", "formation_energy_with_spin_orbit_eV_per_atom": -1.002, "band_gap_with_spin_orbit_eV": 1.65, "least_direct_gap_with_spin_orbit_eV": 1.71, "dimensions_of_bonding": 3, "is_polar": true, "nearest_neighbours_Å": {"Au–O": 1.95, "Cs–O": 2.73}, "neighbours": {"Cs1": "4 O (2 at 2.73 and 2 at 3.59 Å, the nearest two 129° apart) [CsO₄, all to one side, with angles of 75, 87, 129 and 138°]", "Cs2": "4 O (2 at 2.90 and 2 at 2.97 Å) [CsO₄, all to one side, with angles of 63, 87, 116 and 122°]", "Cs3": "6 O at 2.84 to 3.29 Å", "Cs4": "6 O at 3.00 to 3.38 Å", "Au1": "2 O at 2.02 Å (178° apart)", "Au2 and Au3": "4 O at 1.95 to 2.09 Å [AuO₄ square, angles 80 to 98°]", "O1, O2 and O4": "2 Au at 2.00 to 2.09 Å (95 to 115° apart) and 4 Cs at 2.90 to 3.59 Å", "O3": "1 Au at 1.95 Å and 4 Cs at 2.73 to 3.19 Å"}, "shortest_distances_of_other_pairs_Å": {"Au–Au": 3.02, "Cs–Au": 3.61, "Cs–Cs": 3.73}, "lowest_mixture_of_other_formulas": [{"formula": "CsAuO2", "space_group": "Cmcm", "share_of_atoms": 0.444, "formation_energy_eV_per_atom": -0.898, "structure_is_from": "the Materials Project"}, {"formula": "Cs3AuO3", "space_group": "P2_1/c", "share_of_atoms": 0.389, "formation_energy_eV_per_atom": -1.089, "structure_is_by_analogy": true}, {"formula": "CsAuO", "space_group": "I4/mmm", "share_of_atoms": 0.167, "formation_energy_eV_per_atom": -0.948, "structure_is_from": "the Materials Project"}], "energy_above_that_mixture_meV_per_atom": -6}, "notes_on_the_results": {"notes": ["Through its 2 O, Au1 shares corners with 2 Au (Au–O–Au 115°). Through its 4 O, Au2 shares edges with 2 Au. Through its 4 O, Au3 shares an edge with 1 Au, and a corner with 1 Au (Au–O–Au 115°). That count leaves out Cs.", "The relaxed crystal is itself among the listed phases, one built by analogy with a form of K₃Cu₂O₄.", "No moments survive from a start with parallel spins.", "The band gap is indirect, from Γ to a point near k = (0.52, 0, −0.5). The least direct gap lies at Γ. Here k is in the reciprocal axes of the conventional cell."]}, "run_times": {"relaxation_and_ground_state": ["The learned potential PET-MAD, first guess at the structure, which DFT may not use (18 atoms): 15 s on 4 vCPUs (AMD EPYC).", "Our DFT code, r²SCAN single point, 2 runs (18 atoms): 31 s (18 k-points) and 56 s (24 k-points, spin-polarised) on 4 vCPUs (Intel Xeon).", "Our DFT code, r²SCAN single point (18 atoms, 108 k-points): 32 s on 16 vCPUs (Intel Xeon).", "Our DFT code, r²SCAN relaxation (18 atoms, 24 k-points, 8 steps): 19 s on 16 vCPUs (Intel Xeon).", "Our DFT code, r²SCAN single point with band energies, 2 runs (18 atoms, 24 k-points): 19 s (bands at 32 k-points) and 36 s (bands at 81 k-points) on 16 vCPUs (Intel Xeon).", "Our DFT code, r²SCAN+SOC single point with band energies (18 atoms, 18 k-points, bands at 11 k-points): 27 s on 16 vCPUs (Intel Xeon).", "Together these used 42 vCPU-minutes."]}}